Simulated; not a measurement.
{"formula": "NaTlNbCl6", "space_group": "P-31c", "property": "band gap", "method": {"name": "HSE06, without phonons or spin–orbit coupling", "program": "dft", "known_error": "In our one test on a magnet of a 4d or 5d metal HSE06's gap was about 2 eV wider than the measured one, and in 44 magnetic insulators of 3d metals it missed by 0.7 eV on average."}, "notes": ["The least direct gap is taken within one spin.", "Spin–orbit coupling, which is left out, may narrow this gap.", "In our tests on 202 insulators with thallium, it took 0.15 eV off the gap in the median, and up to 1.0.", "An atomic sphere holds only a third to three quarters of a 4d or 5d ion's spin.", "The remaining notes are on the crystal's structure and ground state.", "r²SCAN+rVV10 can choose the wrong magnetic order, or give one to a crystal that really has none."], "caution": "The crystal's structure or ground state is in some doubt; see the notes after the results.", "structure": {"cell": {"a": 6.87, "c": 12.762}, "sites": [["Na", "2c", "1/3", "2/3", 0.25], ["Tl", "2b", 0, 0, 0], ["Nb", "2d", "2/3", "1/3", 0.25], ["Cl", "12i", 0.0366, 0.3921, 0.6386]], "relaxed_in": "r²SCAN+rVV10", "starting_structure": "a calculated one from the Alexandria database"}, "values": {"band_gap_eV": 1.35, "gap_type": "indirect", "least_direct_gap_eV": 1.39, "least_direct_gap_at": "M", "band_gap_with_spin_orbit_eV": null, "sizes_of_the_largest_moments_within_atomic_spheres_μB": {"Nb": 0.64}}, "ground_state": {"method": "r²SCAN+rVV10", "program": "dft", "energy_above_hull_meV_per_atom": 54, "band_gap_eV": 0.26, "band_gap_with_spin_orbit_eV": 0.25, "magnetic_order": "ferromagnetic", "kind_of_order_is_decided_in_this_method": false}, "notes_on_the_results": {"notes": ["Both edges belong to the majority spin.", "HSE06 with spin–orbit coupling isn't set up here for magnets. The change that the coupling makes in r²SCAN+rVV10 would leave a gap of 1.34 eV, but what it does to this partly filled shell there needn't hold in HSE06.", "The remaining notes are on the crystal's structure and ground state.", "The magnetic order is undecided, since the lowest states are too close to rank with confidence.", "The gap depends on the order: in r²SCAN+rVV10 and on the same k-points, another state, with opposed spins and no net moment, has a gap that is 0.15 eV wider.", "A distortion to a lower symmetry strains the crystal by up to 0.8% and shifts atoms by up to 0.03 Å, which is averaged out in the structure that is given."]}, "run_times": {"this_property": ["HSE06 single point with band energies, 2 runs (18 atoms, 18 k-points, bands at 5 k-points, spin-polarised): 70 to 76 s each on 16 vCPUs (Intel Xeon)."]}}